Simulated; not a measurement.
{"material": "amorphous SiO₂/largely crystalline HfO₂ with an oxide layer of Bi, at 3.6×10¹⁴ cations/cm²", "family": "thinner and thicker dipole layers between amorphous silica and largely crystalline hafnia", "design": {"dopant": "Bi", "codopant": null, "share": 50, "cations": 4}, "added_cations_1e14_per_cm2": {"Bi": 3.63}, "method": "Learned potentials made this structure. NEP89 quenched the two films, and PET-MAD relaxed them, and then, with every mass set to 25 u, melted the middle of the stack at 5000 K, held it at 3200 K for 4.5 ps, cooled it to 1400 K in 9 ps and then to 100 K, and relaxed it. r²SCAN at 500 eV (PAW, Γ point, dipole correction) then relaxed it for up to 12 steps, towards 0.12 eV/Å. Atoms tagged 0 stayed where the potentials put them, and those tagged 2 moved as one body. The undoped stacks' and crystalline oxides' values were calculated beforehand in the DFT code, with the same PAW files. A threshold shift is the vacuum step of a blank, which is the same stack with a layer of HfO₂, less this stack's. The blank's layer has as many cations as this one. What HSE06 adds to the blank is taken from a blank with eight. No cell was tested for whether bonds still join the silica to the hafnia.", "check_against_measurements": "At this dose the method failed its check. With La, Al and Y, mean shifts from the blank were 0.165 V off, where predicting no shift gives 0.166, though the three came out in the measured order. From the stack with no layer, which wasn't the check's zero, they were 0.05 V off. The measured values were interpolated or scaled from other doses, and the other elements and quantities are unchecked at this one. No measured shift was compared for Bi.", "limits": "There is no silicon channel, gate metal or fixed charge, and the layer was put at the interface by hand. The potentials have no explicit long-range electrostatics. PET-MAD's energies favour large dipoles more than r²SCAN's do, so it probably exaggerates differences between layers. The slab's free faces can set its gap. The melt's height is fixed by an assumed volume for each oxide, which the added thickness mostly repeats.", "note": "This is one small glass. Its step scatters from glass to glass by 0.6 to 1.2 V, depending on the layer, so only the mean of many is a prediction. A state's shares are as the DFT code divides it among the atoms, and another division would give other shares.", "zero_of_the_shifts": "The blank only adds HfO₂ to HfO₂, which should shift nothing, yet its vacuum step lies 0.21 ± 0.05 V from that of the stack with no layer, for an unknown cause. So the zero of these shifts is unsure by about that much, and those from the blank were mostly more negative than the measured ones.", "threshold_shift_of_all_cells_V": {"mean": -0.483, "standard_error": 0.069, "cells": 128, "mean_from_the_stack_with_no_layer": -0.269}, "r2SCAN": {"vacuum_step_hafnia_less_silica_eV": -0.345, "slab_gap_eV": 3.044, "highest_filled_state_shares": {"O": 0.95, "Si": 0.0, "Hf": 0.05, "Bi": 0.0}, "lowest_empty_state_shares": {"O": 0.42, "Si": 0.02, "Hf": 0.02, "Bi": 0.53}, "threshold_shift_V": -1.646, "largest_force_left_eV_per_angstrom": 0.077, "dopants": {"Bi": {"effective_coordination_number": 3.66, "oxygen_bond_angstrom": 2.177, "share_of_its_oxygens_on_Si": 0.43, "share_of_its_oxygens_on_Hf": 0.71}}, "Si_O_Si_bridges": 41, "oxygens_on_one_Si": 14, "O_O_bonds": 0}, "structure_from_the_learned_potentials": {"cell_angstrom": [10.5, 10.5, 28.0], "elements": "O O O Si O O O Si Si Si O O O O Si O O O O O O O O O O Si Si O O O Si Si O Si O O Si O O O Si Si Si O Si O O Si O O O O O O O O Si O Si O O Si Si O Si O Si Si O Si O O O Hf O O Hf O O Hf O O O Hf O O Hf Hf Hf O O Hf Hf O O O Hf Hf O O O O O O O Hf O Hf Hf Hf O O O O O O O Hf O O Hf O O Hf O Hf O O O Hf Hf O Hf O O O O O O O O Hf Hf O O O Bi Bi O O O O Bi Bi", "tags": "1001110110101101100000101001101011100010000010100111001000101100001101112212211111121222211122112122221221111212122211112211211111112121122221211111111111", "positions_angstrom": [[6.5, 1.225, 11.801], [8.244, 7.063, 5.058], [1.873, 1.411, 6.877], [0.399, 3.278, 13.96], [1.922, 6.022, 12.601], [2.472, 6.185, 9.969], [1.326, 9.439, 7.146], [6.63, 4.763, 10.76], [9.491, 2.602, 9.383], [7.905, 9.722, 8.353], [5.036, 3.242, 12.538], [9.821, 8.393, 6.336], [7.8, 5.986, 14.19], [10.005, 2.029, 13.261], [4.308, 3.884, 6.266], [0.94, 0.253, 11.782], [5.519, 3.832, 10.022], [9.495, 9.501, 8.683], [7.973, 9.884, 5.142], [5.726, 4.216, 5.543], [7.394, 2.097, 5.41], [3.8, 10.243, 7.371], [8.906, 0.335, 11.595], [7.485, 3.846, 7.459], [7.392, 5.546, 9.51], [7.238, 3.66, 5.846], [0.405, 1.994, 6.626], [10.459, 2.313, 10.642], [7.484, 3.68, 11.671], [1.698, 5.361, 7.613], [3.724, 6.338, 15.096], [2.68, 9.256, 7.994], [3.011, 3.524, 10.493], [2.235, 9.978, 11.167], [8.075, 1.905, 9.707], [7.784, 0.582, 7.472], [1.443, 4.853, 6.082], [3.001, 4.612, 5.572], [1.623, 3.319, 12.803], [8.394, 4.509, 5.068], [8.338, 4.94, 8.317], [3.43, 1.327, 7.267], [1.965, 6.646, 8.552], [0.536, 7.417, 8.609], [6.512, 6.476, 13.381], [4.382, 4.26, 7.87], [9.449, 4.203, 9.248], [0.031, 8.687, 7.739], [7.431, 8.528, 7.315], [2.32, 9.673, 9.571], [3.447, 0.456, 11.626], [5.144, 6.28, 14.309], [0.649, 3.451, 5.989], [0.347, 5.81, 5.279], [7.137, 9.974, 9.769], [4.195, 2.248, 6.179], [9.213, 5.822, 5.594], [9.158, 5.789, 7.221], [6.546, 2.707, 12.611], [9.852, 1.128, 5.746], [2.964, 7.639, 14.283], [10.208, 1.27, 11.858], [8.248, 0.815, 5.918], [3.086, 7.684, 7.933], [8.273, 8.459, 5.899], [10.147, 2.132, 8.022], [1.721, 7.486, 13.159], [4.14, 3.433, 9.279], [3.798, 1.894, 8.739], [7.593, 0.727, 10.72], [2.19, 8.599, 12.032], [6.185, 5.834, 11.885], [9.244, 1.037, 20.666], [5.32, 9.874, 21.367], [2.822, 5.004, 15.169], [4.047, 2.731, 22.565], [5.52, 6.194, 21.055], [5.456, 9.646, 15.02], [9.511, 7.945, 20.107], [1.603, 5.913, 17.38], [0.084, 2.662, 18.864], [2.699, 4.263, 17.765], [3.427, 9.547, 17.416], [2.94, 7.757, 22.311], [0.248, 5.81, 18.932], [1.152, 4.407, 20.872], [5.414, 2.661, 21.024], [7.874, 0.994, 22.203], [0.482, 6.403, 20.854], [6.591, 8.068, 13.016], [8.129, 0.646, 15.695], [6.92, 9.594, 16.334], [2.7, 4.41, 22.174], [3.501, 9.712, 22.76], [9.032, 4.004, 20.357], [7.255, 6.934, 20.008], [0.082, 2.605, 21.131], [4.384, 0.737, 18.385], [6.119, 8.142, 21.856], [6.968, 5.982, 22.552], [3.906, 4.314, 20.529], [6.434, 4.38, 20.648], [8.488, 8.341, 15.527], [8.834, 9.515, 22.165], [1.246, 8.352, 21.402], [6.73, 2.399, 16.09], [8.51, 6.09, 17.211], [4.302, 7.923, 18.443], [9.506, 4.222, 18.307], [8.095, 7.616, 21.726], [0.06, 4.856, 16.6], [9.243, 2.664, 22.684], [5.098, 3.568, 16.51], [1.569, 2.74, 22.737], [1.67, 6.166, 22.616], [1.224, 0.748, 21.196], [0.527, 9.973, 18.714], [8.076, 7.624, 18.356], [6.994, 2.608, 14.134], [5.061, 6.098, 18.951], [10.331, 9.844, 20.603], [3.974, 7.784, 20.653], [5.186, 9.556, 19.291], [2.905, 2.968, 15.903], [6.258, 0.051, 22.942], [4.524, 4.283, 18.4], [2.988, 1.647, 17.359], [8.155, 3.064, 17.265], [6.279, 8.021, 17.472], [1.512, 9.041, 17.275], [9.506, 6.21, 15.319], [0.397, 10.207, 16.001], [8.006, 4.308, 22.05], [8.334, 9.62, 18.027], [6.537, 0.933, 20.638], [2.197, 7.53, 18.584], [3.533, 1.899, 14.345], [6.768, 2.747, 22.533], [9.398, 6.04, 22.062], [3.924, 0.935, 20.689], [4.125, 6.022, 22.574], [3.35, 2.307, 12.461], [2.799, 1.13, 22.335], [5.213, 2.524, 18.976], [0.238, 7.718, 13.793], [1.008, 2.69, 15.323], [1.27, 4.839, 11.058], [4.814, 9.103, 13.232], [0.634, 7.417, 16.373], [5.921, 0.796, 17.069], [3.7, 6.8, 16.657], [10.141, 4.68, 14.04], [9.619, 0.91, 17.522], [9.621, 9.668, 14.391]]}, "structure_after_r2SCAN": {"cell_angstrom": [10.5, 10.5, 28.0], "elements": "O O O Si O O O Si Si Si O O O O Si O O O O O O O O O O Si Si O O O Si Si O Si O O Si O O O Si Si Si O Si O O Si O O O O O O O O Si O Si O O Si Si O Si O Si Si O Si O O O Hf O O Hf O O Hf O O O Hf O O Hf Hf Hf O O Hf Hf O O O Hf Hf O O O O O O O Hf O Hf Hf Hf O O O O O O O Hf O O Hf O O Hf O Hf O O O Hf Hf O Hf O O O O O O O O Hf Hf O O O Bi Bi O O O O Bi Bi", "tags": "1001110110101101100000101001101011100010000010100111001000101100001101112212211111121222211122112122221221111212122211112211211111112121122221211111111111", "positions_angstrom": [[6.668, 1.162, 11.836], [8.244, 7.063, 5.058], [1.873, 1.411, 6.877], [0.734, 3.034, 13.941], [2.429, 5.845, 12.55], [2.453, 6.17, 9.963], [1.326, 9.439, 7.146], [6.738, 4.696, 10.737], [9.547, 2.592, 9.41], [7.905, 9.722, 8.353], [5.294, 3.24, 12.561], [9.821, 8.393, 6.336], [8.222, 5.79, 14.049], [10.262, 1.847, 13.259], [4.308, 3.884, 6.266], [1.124, 0.135, 11.724], [5.649, 3.748, 9.972], [9.495, 9.501, 8.683], [7.973, 9.884, 5.142], [5.726, 4.216, 5.543], [7.394, 2.097, 5.41], [3.8, 10.243, 7.371], [9.071, 0.242, 11.542], [7.485, 3.846, 7.459], [7.41, 5.562, 9.49], [7.238, 3.66, 5.846], [0.405, 1.994, 6.626], [10.562, 2.254, 10.626], [7.669, 3.621, 11.584], [1.698, 5.361, 7.613], [4.13, 6.096, 15.018], [2.68, 9.256, 7.994], [3.172, 3.536, 10.514], [2.447, 9.882, 11.168], [8.162, 1.834, 9.71], [7.784, 0.582, 7.472], [1.443, 4.853, 6.082], [3.001, 4.612, 5.572], [1.912, 3.08, 12.759], [8.394, 4.509, 5.068], [8.338, 4.94, 8.317], [3.43, 1.327, 7.267], [1.965, 6.646, 8.552], [0.536, 7.417, 8.609], [6.885, 6.319, 13.361], [4.382, 4.26, 7.87], [9.45, 4.189, 9.255], [0.031, 8.687, 7.739], [7.431, 8.528, 7.315], [2.386, 9.623, 9.572], [3.68, 0.352, 11.55], [5.59, 6.046, 14.346], [0.649, 3.451, 5.989], [0.347, 5.81, 5.279], [7.171, 9.936, 9.788], [4.195, 2.248, 6.179], [9.213, 5.822, 5.594], [9.158, 5.789, 7.221], [6.79, 2.665, 12.598], [9.852, 1.128, 5.746], [3.419, 7.439, 14.203], [10.393, 1.154, 11.814], [8.248, 0.815, 5.918], [3.086, 7.684, 7.933], [8.273, 8.459, 5.899], [10.147, 2.132, 8.022], [2.144, 7.299, 13.114], [4.229, 3.411, 9.268], [3.798, 1.894, 8.739], [7.727, 0.656, 10.73], [2.5, 8.51, 12.045], [6.376, 5.767, 11.88], [9.749, 0.75, 20.527], [5.826, 9.586, 21.228], [3.224, 4.764, 15.076], [4.552, 2.444, 22.426], [6.025, 5.907, 20.915], [5.794, 9.501, 14.954], [10.007, 7.675, 19.955], [2.04, 5.644, 17.266], [0.567, 2.384, 18.693], [3.144, 3.99, 17.657], [3.894, 9.27, 17.321], [3.445, 7.469, 22.172], [0.708, 5.507, 18.812], [1.657, 4.12, 20.732], [5.919, 2.373, 20.885], [8.379, 0.707, 22.064], [0.988, 6.116, 20.715], [6.972, 7.924, 13.058], [8.541, 0.373, 15.496], [7.344, 9.33, 16.197], [3.205, 4.122, 22.035], [4.006, 9.424, 22.62], [9.535, 3.709, 20.224], [7.754, 6.648, 19.866], [0.587, 2.318, 20.992], [4.852, 0.455, 18.283], [6.624, 7.855, 21.717], [7.474, 5.694, 22.413], [4.411, 4.027, 20.39], [6.94, 4.092, 20.508], [8.937, 8.085, 15.406], [9.339, 9.228, 22.026], [1.751, 8.064, 21.262], [7.16, 2.135, 16.003], [8.957, 5.844, 17.094], [4.767, 7.642, 18.334], [9.969, 3.936, 18.181], [8.6, 7.328, 21.587], [0.499, 4.602, 16.475], [9.748, 2.376, 22.545], [5.489, 3.256, 16.382], [2.074, 2.452, 22.598], [2.176, 5.878, 22.476], [1.729, 0.461, 21.057], [0.982, 9.73, 18.556], [8.539, 7.383, 18.226], [7.358, 2.515, 14.068], [5.552, 5.812, 18.802], [10.836, 9.557, 20.464], [4.479, 7.497, 20.514], [5.68, 9.276, 19.151], [3.311, 2.696, 15.845], [6.763, -0.236, 22.803], [4.974, 4.006, 18.288], [3.427, 1.348, 17.253], [8.575, 2.834, 17.142], [6.736, 7.75, 17.324], [1.985, 8.764, 17.149], [9.924, 6.002, 15.223], [0.876, 9.918, 15.845], [8.511, 4.02, 21.911], [8.787, 9.373, 17.867], [7.042, 0.645, 20.499], [2.632, 7.265, 18.486], [3.884, 1.643, 14.238], [7.273, 2.459, 22.394], [9.904, 5.753, 21.923], [4.429, 0.647, 20.55], [4.63, 5.735, 22.434], [3.666, 2.188, 12.412], [3.304, 0.843, 22.196], [5.688, 2.248, 18.838], [0.645, 7.454, 13.713], [1.379, 2.425, 15.275], [1.438, 4.744, 11.147], [5.186, 8.968, 13.161], [1.085, 7.154, 16.261], [6.404, 0.517, 16.989], [4.096, 6.554, 16.571], [10.539, 4.472, 13.94], [10.118, 0.65, 17.372], [10.036, 9.452, 14.272]]}, "run_times": ["melt and quench of 2 cells with the learned potential PET-MAD, 64 runs (154 atoms): 1,754 to 5,091 s each on 4 vCPUs (AMD EPYC, Intel Xeon).", "r²SCAN relaxation, 128 runs (154 atoms): 95 to 1,143 s each on 16 vCPUs (AMD EPYC, Intel Xeon).", "HSE06 single point, 4 runs (154 atoms): 344 to 1,081 s each on 16 vCPUs (AMD EPYC, Intel Xeon)."]}